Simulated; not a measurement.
{"formula": "Pd2AuSn2", "space_group": "P3m1", "property": "orbital make-up of the electronic states", "method": {"name": "r²SCAN, with Löwdin's projections of the states", "program": "our DFT code", "known_error": "In our tests on 61 crystals, our DFT code and VASP agreed within 0.05 eV on a centre and 1 point on a share nine times in ten, but another choice of orbitals often changes a share by 10 to 60% of itself, and typically moves a centre by 0.1 eV, or by 0.3 for an early metal's d and 0.7 for a metal's p."}, "notes": ["Our DFT code projects the states on free atoms' orbitals, made orthogonal by Löwdin's method, and our own script averages over energy, so counts and shares are approximate.", "A shell's centre is the mean energy of the middle 80% of its filled states, over all its element's atoms, and its marks are the means around their 10% and 90% points. Its count includes its share of the bonds, so a formally empty shell has one too.", "Energies are from the Fermi level, and states are counted down to −12 eV, or −17 for Sn 5s and Sn 5p. A shell may have gaps between its marks, so its centre is a mean and needn't be a level. Weight in a distant band can pull a mark far out, and the centre too.", "Densities of states are of both spins, and are converged to about 5%, except beside narrow peaks and in dips. Those at the Fermi level are averaged over about 0.1 eV, so beside a steep edge they take in its tail.", "The rest of the states lies in shells that aren't named, such as most elements' outer s, or in no orbital, as between the atoms. Most metals' empty p shells aren't projected on, so their neighbours' counts and shares take in part of that weight.", "These states are calculated without spin–orbit coupling, which would split Au 5d and Sn 5p."], "caution": "The crystal's structure or ground state is in some doubt; see the notes after the results.", "structure": {"cell": {"a": 4.462, "c": 5.658}, "sites": [["Pd", "1a", 0, 0, 0], ["Pd", "1b", "1/3", "2/3", 0.2664], ["Au", "1a", 0, 0, 0.5133], ["Sn", "1b", "1/3", "2/3", 0.7555], ["Sn", "1c", "2/3", "1/3", 0.1817]], "relaxed_in": "r²SCAN", "starting_structure": "a calculated one from the Materials Project"}, "values": {"filled_shells": {"Pd 4d": {"electrons_per_atom": 9.4, "centre_eV": -3.43, "lower_mark_eV": -5.4, "upper_mark_eV": -1.8}, "Au 5d": {"electrons_per_atom": 9.7, "centre_eV": -4.54, "lower_mark_eV": -5.7, "upper_mark_eV": -2.6}, "Sn 5s": {"electrons_per_atom": 1.5, "centre_eV": -7.54, "lower_mark_eV": -9.7, "upper_mark_eV": -1.6}, "Sn 5p": {"electrons_per_atom": 2.6, "centre_eV": -3.64, "lower_mark_eV": -6.6, "upper_mark_eV": -0.6}}, "states_at_the_fermi_level_per_eV_per_atom": 0.33, "mean_states_per_eV_per_atom_in_ranges_from_the_fermi_level": {"−1.5 to 0 eV": 0.44, "−0.3 to 0 eV": 0.39, "0 to 0.3 eV": 0.25, "0 to 1.5 eV": 0.32}, "shares_at_the_fermi_level_percent": {"Sn 5p": 43, "Pd 4d": 25, "Sn 5s": 16, "Au 5d": 5, "the rest": 11}, "states_at_the_fermi_level_per_eV_per_atom_of_its_element": {"Pd 4d": 0.21, "Au 5d": 0.083, "Sn 5s": 0.13, "Sn 5p": 0.36}}, "ground_state": {"method": "r²SCAN", "program": "our DFT code", "energy_above_hull_meV_per_atom": 45, "magnetic_order": "none"}, "notes_on_the_results": {"notes": ["Within 1.5 eV of the Fermi level the density of states, per eV and atom and averaged over about 0.1 eV, is highest (0.56) at the lower end of that range. Within 1.5 eV of the Fermi level it is lowest (0.25) at +0.30 eV.", "The remaining notes are on the crystal's structure and ground state.", "Another structure of this formula, one from Alexandria in space group C2/c, lies 6 meV per atom below the crystal."]}, "run_times": {"this_property": ["Our DFT code, r²SCAN single point with density of states (5 atoms, 567 k-points, 3,468-point k-mesh for the density of states): 44 s on 4 vCPUs (AMD EPYC)."]}}